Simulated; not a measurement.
{"formula": "AgCu2MnS4", "space_group": "I-42m", "property": "magnetocrystalline anisotropy and orbital moments", "method": {"name": "r²SCAN with spin–orbit coupling, in the projected form, by second variation, summed by tetrahedra", "program": "dft", "known_error": "On 20 ferromagnetic metals in our tests, given their measured structures and orders, it had the measured easy direction for 16 and the anisotropy constant within a factor of two for 10, but another order can reverse its sign. r²SCAN has no unique form for spins that can tilt. On 60 random magnets with small cells, in the DFT code but with smearing, older PAW data and coarser k-meshes, the spin–orbit part in its multicollinear form, which we trust less, differed from the projected form's by a median of 21%, and had the other sign for 6. In the projected form, second variation came within 10% of self-consistent runs for 56 of the 58 of those that had both."}, "notes": ["The anisotropy is for 0 K, and includes the dipolar energy. We haven't tested the orbital moments against measurements.", "The remaining notes are on the crystal's structure and ground state.", "Without a U, r²SCAN can turn an insulating sulfide or selenide with moments into a metal, as r²SCAN did GaV₄S₈ in our tests, though most such metals had no gap in HSE06 either.", "r²SCAN can give a metal moments that are too large, or that the real one lacks, and can choose the wrong order."], "caution": "Some of these results are doubtful; see the notes after them.", "structure": {"cell": {"a": 5.406, "c": 10.382}, "sites": [["Ag", "2a", 0, 0, 0], ["Cu", "4d", 0, 0.5, 0.25], ["Mn", "2b", 0, 0, 0.5], ["S", "8i", 0.2276, 0.2276, 0.3658]], "relaxed_in": "r²SCAN", "starting_structure": "a calculated one from the Alexandria database"}, "values": {"anisotropy_constant_MJ_per_m3": -0.037, "anisotropy_energy_meV_per_magnetic_atom": -0.035, "easy_plane_at_right_angles_to": "c", "direction_is_clear_of_the_k_point_error": false, "spin_magnetisation_T": 0.15, "orbital_moments_μB": {"spins along c": {"Ag": 0.018, "Cu": 0.034, "Mn": 0.003, "S": -0.003}, "spins along a": {"Ag": 0.016, "Cu": 0.027, "Mn": -0.001, "S": -0.003}}}, "ground_state": {"method": "r²SCAN", "program": "dft", "energy_above_hull_meV_per_atom": 66, "magnetic_order": "ferrimagnetic"}, "notes_on_the_results": {"notes": ["Spin–orbit coupling is added to the collinear state by second variation. In r²SCAN the spin moments within atomic spheres are Ag −0.10, Cu −0.28, Mn 3.15, S −0.16 μB.", "The spins come out lying in the plane at right angles to c. Along c they cost 0.0350 meV per magnetic atom more, so K = −0.0369 MJ/m³, to within about 0.0351 from the k-points and how they are summed. K is too near its error, so which direction is easier isn't settled.", "In meV per magnetic atom, the energy along a less that along c is made of −0.045 from spin–orbit coupling in second variation with smearing, +0.020 from removing the smearing and −0.010 from the dipolar fields between the atoms (without a sample's shape). Half the change in each element's spin–orbit energy is Ag −0.001, Cu +0.035, Mn −0.093, S +0.014. That splits what two elements cause together equally between them, and would add up to the first part if second order were exact.", "Orbital moments are means over a site's atoms, projected on orthogonalised (Löwdin) atomic orbitals, in second variation, and positive where parallel to the atom's spin.", "The anisotropy field 2|K|/M would be 0.60 T, but no field, magnetic hardness or energy product is given as a value, since K's sign isn't settled.", "The elements' parts nearly cancel, so second variation may be far off a self-consistent result.", "The dipolar part is summed over the spin density of the run without spin–orbit coupling. It leaves out each atom's field on itself, taking an atom to be all the points that lie nearest to it. With touching spheres as the atoms, it would be −0.0125 meV per magnetic atom, in place of −0.0097.", "In its projected form, r²SCAN sees the spin density only along the direction that is being tested, so a tilt of the spins away from that direction has no exchange field.", "The finest k-mesh has 6,615 points. The directions' energies are summed on it by tetrahedra, which have no smearing but converge more slowly with the k-mesh. The density, the spin and orbital moments and the elements' shares have a Gaussian smearing of 0.1 eV. The PAW data and the cutoff, of 528 eV, are the defaults of the DFT code."]}, "run_times": {"this_property": ["r²SCAN single point (8 atoms, 245 k-points, spin-polarised): 19 s on 4 vCPUs (Intel Xeon).", "NumPy and SciPy, dipolar sum over the spin density: 4 s on 4 vCPUs (Intel Xeon).", "r²SCAN single point with force-theorem magnetic anisotropy, continued from the converged state, 2 runs (8 atoms, 245 k-points, spin-polarised): 2.3 min (1,960-point k-mesh for the non-self-consistent bands) and 4.7 min (6,615-point k-mesh for the non-self-consistent bands) on 4 vCPUs (Intel Xeon).", "Together these used 29 vCPU-minutes."]}}